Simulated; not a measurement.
{"what": "The passage of one Cr atom through monolayer 1T-TiS₂ with two S vacancies, one in each face and as close as they can be.", "series": ["Metals through monolayer 1T-TiS₂ with two S vacancies, one in each face and as close as they can be (the metal changes)", "Cr through openings in monolayer 1T-TiS₂ (the opening changes)", "Cr through sheets with two chalcogen vacancies, one in each face and as close as they can be (the sheet changes)"], "method": "Plane-wave PAW DFT in our DFT code, with a smooth cutoff about 480 eV, Gaussian smearing of 0.05 eV, a dipole correction and a search for lower electronic states at each minimum and top. Structures, and every value that names no other method, are from r²SCAN+rVV10 on a shifted 2×2 k-mesh, at its own lattice constant. The values of HSE06+rVV10, rev-vdW-DF2, RPBE are single points at those structures, and not their own minima or saddles. HSE06's rVV10 has our DFT code's own fitted damping. RPBE has no dispersion. Each value under energies includes the change that r²SCAN+rVV10 gave on a shifted 4×4 k-mesh. The periodic cell is neutral, with one guest, and the sheet free-standing, with no substrate, metal film or field. Energies are static, with no zero-point or thermal terms, and with collinear spin and no spin–orbit coupling.", "search": "The learned potential PET-MAD-S 1.6 proposed the structures: it dropped the atom on up to ten spots of each face (or of one, where they're alike) and put it at 16 random places in the sheet, all within 3.2 Å of the defect's middle, and relaxed 14 ways through, of which 2 had their minima relaxed in DFT. The minima and tops given here were then relaxed in r²SCAN+rVV10, with every atom free and the cell fixed, the tops by a climbing elastic band. The atom was also dropped into the widest channel in r²SCAN+rVV10 itself. The path is the lowest over all those hops, which may be joined through copies by symmetry. Hops that looked far lower than the highest weren't climbed. No path was tried on which the atom stays behind in place of one of the sheet's, so a lower route may exist. The landings and the path were chosen on the coarser k-mesh. In choosing the deepest minimum, two more within 0.15 eV of the lowest were also compared on the finer one.", "lab_check": "The barriers are unchecked, as we found no measured one for a metal's passage through a known opening. Against related measurements, mostly on supported sheets or bulk crystals, r²SCAN+rVV10 missed two of our marks. Taking a top under the free atom's energy plus 0.3 eV as passable, it gave 4 of 5 reported outcomes (3 of them inferred with DFT's help), but not the only one that was blocked, Au at bilayer silica. For K on graphene it gave a binding 46% (0.46 eV) stronger, and a height just over 7% lower, than those on graphite, against marks of 25% and 7%. It met our marks on 6 bond lengths in graphene's holes (1.2% off on average; 4 are EXAFS fits of N-doped carbon powders) and on adatoms' sites and magnetism (5 of 6 right, but not Co's site).", "known_errors": "The search can miss a lower path or minimum. A second one, with other random starts and twice the effort, moved 5 of 58 random cases' barriers by over 0.1 eV: one down by 0.4 eV (53%), and four up by 8 to 14%. Another learned potential led DFT to a barrier over 0.1 eV lower in 2 of 27 (by 4 to 5%), and to such a deeper minimum in 1 of 28 (by 7% of its binding). Cells about twice as large moved 10 barriers by 0.05 eV on average (1.5% of their mean, but 45% of the smallest), and their binding energies by up to 7%, though the cases that depend most on the k-mesh weren't among them. In 4 cases VASP, on the same structures, differed by up to 0.02 eV in the barrier (at most 8%) and up to 0.13 eV in the binding energy (29% of that one).", "definitions": "A minimum counts if the guest has pulled none of the sheet's atoms from its place and lies within 4.0 Å of the defect's axis, or else only where no other was found. A landing is the lowest such one that an atom dropped from that side relaxed into, which can lie within the sheet, or at which the proposed paths stopped at over 1.9 Å from the middle on that side, if the way from there has the same top. A barrier is the path's top over that landing, so it leaves out the energy to get away again afterwards. The binding energy is the free atom's and the empty sheet's, less that of the deepest minimum that counts, which needn't lie on the path. A height is over the sheet's middle plane, as that lies about the atom. The solid metal is antiferromagnetic bcc Cr.", "empty_sheet": {"cell": "Ti16S30", "unstrained_lattice_constant_A": 3.411, "faces_are_alike": true, "widest_straight_channel_radius_to_the_nuclei_A": 2.22, "cell_moment_muB": {"r²SCAN+rVV10": 4.0, "HSE06+rVV10": 4.0, "rev-vdW-DF2": 3.29, "RPBE": 3.78}, "work_function_of_the_upper_face_eV": 5.61, "about": "This is the lowest form that was found from starts near the plain cut. One whose atoms have hopped to other sites could be lower.", "largest_move_as_the_opening_relaxed_A": 0.51}, "free_atom_moment_muB": {"r²SCAN+rVV10": 6.0, "HSE06+rVV10": 6.0, "rev-vdW-DF2": 6.0, "RPBE": 6.0}, "outcome": "In r²SCAN+rVV10 the cell's moment is 0 μB at the upper landing and 2 at the top, so the barrier assumes that the spin changes freely on the way. In its deepest minimum the guest has opened a bond of the sheet, and pushed one S 2.5 Å from its site. That minimum still counts, as each atom keeps at least half of its bonds.", "energies": {"barrier_from_above_eV": {"r²SCAN+rVV10": 1.5, "HSE06+rVV10": 1.53, "rev-vdW-DF2": 1.14, "RPBE": 1.22}, "top_over_the_free_atom_eV": {"r²SCAN+rVV10": -1.59, "HSE06+rVV10": -1.39, "rev-vdW-DF2": -1.98, "RPBE": -1.4}, "top_over_the_deepest_minimum_eV": {"r²SCAN+rVV10": 1.51, "HSE06+rVV10": 1.57, "rev-vdW-DF2": 1.2, "RPBE": 1.26}, "top_over_the_solid_metal_eV": {"r²SCAN+rVV10": 2.16}, "deepest_minimum_over_an_adatom_on_the_perfect_sheet_eV": {"HSE06+rVV10": -0.23, "rev-vdW-DF2": 0.28, "RPBE": 0.24}, "top_over_an_adatom_on_the_perfect_sheet_eV": {"r²SCAN+rVV10": 1.68, "HSE06+rVV10": 1.34, "rev-vdW-DF2": 1.49, "RPBE": 1.5}}, "rates": {"about": "log₁₀ of the passages a second of an atom at the upper landing, by Arrhenius's law with an assumed, and not calculated, attempt frequency of 10¹³ per second. It leaves out getting away on the far side, and the atom's leaving by easier ways.", "at_100_C": {"r²SCAN+rVV10": -7.3, "HSE06+rVV10": -7.7, "rev-vdW-DF2": -2.4, "RPBE": -3.5, "spread_in_decades": 5.3}, "at_400_C": {"r²SCAN+rVV10": 1.8, "HSE06+rVV10": 1.5, "rev-vdW-DF2": 4.5, "RPBE": 3.9, "spread_in_decades": 2.9}}, "landing_from_above": {"nearest_neighbours_A": {"S": [2.42, 2.43, 2.46], "Ti": [2.83, 2.91]}, "guest_hirshfeld_moment_muB": 4.11, "guest_bader_charge_e": 0.9, "sheet_bonds_opened": ["S–Ti from 2.51 to 4.16 Å"], "sheet_bonds_made": ["S–Ti from 4.40 to 2.52 Å"], "largest_move_of_a_sheet_atom_A": 1.81, "cell_moment_muB": {"r²SCAN+rVV10": 0.0, "HSE06+rVV10": 0.0, "rev-vdW-DF2": 1.32, "RPBE": 0.78}, "work_function_of_the_upper_face_eV": 5.21}, "deepest_minimum": {"nearest_neighbours_A": {"S": [2.35, 2.35, 2.39], "Ti": [2.95, 2.95]}, "guest_hirshfeld_moment_muB": 4.03, "guest_bader_charge_e": 1.0, "sheet_bonds_opened": ["S–Ti from 2.51 to 4.20 Å"], "sheet_bonds_made": ["S–Ti from 4.42 to 2.48 Å"], "largest_move_of_a_sheet_atom_A": 2.51, "cell_moment_muB": {"r²SCAN+rVV10": 5.0, "HSE06+rVV10": 6.0, "rev-vdW-DF2": 4.98, "RPBE": 5.0}, "about_the_moments": "On the finer k-mesh r²SCAN+rVV10 gives the cell 5.43 μB, so these moments, and the splitting of any levels, come partly from the coarser one.", "work_function_of_the_upper_face_eV": 5.07}, "lower_minimum_with_an_atom_of_the_sheet_out_of_its_place": {"under_the_deepest_that_counts_eV": 0.23, "from_the_axis_A": 2.53, "nearest_neighbours_A": {"S": [2.26, 2.28, 2.29], "Ti": [2.99, 3.06, 3.08]}, "sheet_bonds_opened": ["S–Ti from 2.48 to 4.06 Å", "S–Ti from 2.51 to 5.34 Å", "S–Ti from 2.43 to 4.06 Å"], "sheet_bonds_made": ["S–Ti from 4.20 to 2.44 Å", "S–Ti from 4.40 to 2.41 Å", "S–Ti from 5.54 to 2.54 Å"]}, "lower_minimum_away_from_the_opening": {"under_the_deepest_that_counts_eV": 0.31, "from_the_axis_A": 4.37, "nearest_neighbours_A": {"S": [2.26, 2.28, 2.31], "Ti": [2.98, 3.06, 3.15]}, "sheet_bonds_opened": ["S–Ti from 2.51 to 4.18 Å"], "sheet_bonds_made": ["S–Ti from 4.40 to 2.43 Å"]}, "structures": {"about": "Cartesian positions in Å, from r²SCAN+rVV10, of the guest and of 24 of the sheet's atoms about its way.", "cell": [[13.645, 0.0, 0.0], [-6.822, 11.817, 0.0], [0.0, 0.0, 17.0]], "empty": ["Ti -1.10 1.92 0.00", "Ti -2.64 4.57 0.00", "S -0.89 3.58 1.48", "S -2.65 2.56 -1.48", "Ti 1.10 -1.92 0.00", "S 2.65 -2.56 1.48", "S 0.89 -3.58 -1.48", "Ti 2.85 1.65 -0.14", "S 4.23 0.52 1.38", "S 2.38 -0.47 -1.25", "Ti 0.89 4.48 -0.01", "S 2.57 3.41 1.38", "S 0.79 2.30 -1.25", "Ti 4.32 -1.47 -0.01", "S -5.96 0.47 1.44", "S -4.38 -2.52 1.50", "Ti -4.32 1.47 0.01", "S -2.38 0.47 1.25", "S -4.23 -0.52 -1.38", "S -4.27 3.44 1.43", "Ti -0.89 -4.48 0.01", "Ti -2.85 -1.65 0.14", "S -0.79 -2.30 1.25", "S -2.57 -3.41 -1.38"], "landing_from_above": ["Cr 0.65 1.65 1.66", "Ti -0.91 2.07 -0.66", "Ti -2.70 4.53 -0.13", "S -0.94 3.43 1.21", "S -2.82 2.62 -1.71", "Ti 0.89 -1.81 0.26", "S 2.59 -2.49 1.58", "S 0.75 -3.47 -1.23", "Ti 2.78 1.57 -0.33", "S 4.14 0.53 1.34", "S 2.31 -0.56 -1.23", "Ti 0.86 4.58 -0.13", "S 2.41 3.27 1.34", "S 0.98 2.60 -1.74", "Ti 4.28 -1.46 0.01", "S -5.96 0.57 1.39", "S -4.35 -2.51 1.64", "Ti -4.57 1.65 -0.20", "S -0.79 0.05 0.48", "S -4.00 -0.49 -1.07", "S -4.25 3.38 1.34", "Ti -0.91 -4.57 0.28", "Ti -2.63 -1.81 0.36", "S -0.84 -2.64 1.73", "S -2.54 -3.44 -1.18"], "deepest_minimum": ["Cr 2.31 -0.31 2.12", "Ti -1.30 1.78 0.62", "Ti -2.61 4.61 0.03", "S -0.87 3.71 1.66", "S -2.37 2.40 -1.23", "Ti 1.12 -1.69 -0.20", "S 2.62 -2.50 1.34", "S 0.87 -3.48 -1.61", "Ti 2.91 1.42 -0.20", "S 4.37 0.52 1.34", "S 2.62 -0.49 -1.62", "Ti 0.86 4.80 0.19", "S 2.51 3.36 1.15", "S 0.71 0.62 0.61", "Ti 4.39 -1.51 -0.22", "S -6.03 0.52 1.39", "S -4.40 -2.49 1.50", "Ti -4.41 1.50 0.03", "S -2.75 0.44 1.66", "S -4.17 -0.46 -1.37", "S -4.33 3.53 1.39", "Ti -0.87 -4.41 -0.12", "Ti -2.84 -1.60 0.19", "S -0.76 -2.31 1.15", "S -2.58 -3.32 -1.43"]}, "run_times": ["relaxation with r²SCAN+rVV10 in our DFT code (3 atoms): 6 s on 8 vCPUs (AMD EPYC).", "starting structures, relaxed by the learned potential PET-MAD-S 1.6 (46 atoms): 52 s on 4 vCPUs (AMD EPYC).", "r²SCAN+rVV10 relaxations in our DFT code, with searches for lower electronic states, 45 runs (46 to 47 atoms): 158 to 3,395 s each on 16 vCPUs (AMD EPYC, AMD EPYC 9755, Intel Xeon).", "a search for resting places and paths, by the learned potential PET-MAD-S 1.6 (47 atoms): 1,340 s on 8 vCPUs (AMD EPYC).", "r²SCAN+rVV10 climbing elastic band in our DFT code, with a search for lower electronic states at its top, 18 runs (47 atoms): 987 to 5,029 s each on 16 vCPUs (AMD EPYC, Intel Xeon).", "single points in our DFT code, with searches for lower electronic states, by r²SCAN+rVV10, rev-vdW-DF2, RPBE, 7 runs (1 to 47 atoms): 35 to 1,367 s each on 16 vCPUs (AMD EPYC, AMD EPYC 9755, Intel Xeon).", "HSE06+rVV10 single point in our DFT code, started from r²SCAN+rVV10's, with searches for lower electronic states (47 atoms): 57 s on one H100.", "HSE06+rVV10 single point in our DFT code, started from r²SCAN+rVV10's, with searches for lower electronic states, 2 runs (47 atoms): 2,175 to 5,715 s each on 16 vCPUs (Intel Xeon).", "single points in our DFT code, with searches for lower electronic states, by r²SCAN+rVV10 (46 atoms): 657 s on 16 vCPUs (Intel Xeon).", "HSE06+rVV10 single point in our DFT code, started from r²SCAN+rVV10's, with searches for lower electronic states, 2 runs (1 to 46 atoms): 17 to 57 s each on one H200.", "r²SCAN+rVV10 relaxation of the solid metal in our DFT code (2 atoms): 10 s on 8 vCPUs (AMD EPYC)."]}